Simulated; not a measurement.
{"material": "amorphous SiO₂/largely crystalline HfO₂ with an oxide layer of 50% Lu and 50% Yb", "family": "dipole layers between amorphous silica and largely crystalline hafnia", "design": {"dopant": "Lu", "codopant": "Yb", "share": 50}, "added_cations_1e14_per_cm2": {"Lu": 3.63, "Yb": 3.63}, "method": "Learned potentials made this structure. NEP89 quenched the two films, and PET-MAD relaxed them, and then, with every mass set to 25 u, melted the middle of the stack at 5000 K, held it at 3200 K for 4.5 ps, cooled it to 1400 K in 9 ps and then to 100 K, and relaxed it. r²SCAN in VASP at 420 eV (PAW, Γ point, dipole correction) then relaxed it for up to 12 steps, towards 0.12 eV/Å. Atoms tagged 0 stayed where the potentials put them, and those tagged 2 moved as one body. A threshold shift is the vacuum step of a blank, which is the same stack with a layer of HfO₂, less this stack's. The learned potential is poor for open 4f shells, so it melted Lu in place of Yb, and only the DFT relaxation tells the two apart. There Yb is trivalent, with its 4f electrons held in the core, so their levels are left out of the gap. Our DFT code has no PAW file of Eu, Gd or Yb with 4f in the core, so VASP calculated these cells. The undoped ones are our DFT code's.", "check_against_measurements": "This method missed its check: for six elements, differences between mean shifts were 0.32 V off, where 0.25 was allowed and predicting no change gives 0.44. That supports a large change's direction, and not its size. The other quantities are unchecked. No measured shift was compared for Lu. No measured shift was compared for Yb.", "limits": "There is no silicon channel, gate metal or fixed charge, and the layer was put at the interface by hand. The potentials have no explicit long-range electrostatics. PET-MAD's energies favour large dipoles more than r²SCAN's do, so it probably exaggerates differences between layers. The slab's free faces can set its gap. The melt's height is fixed by an assumed volume for each oxide, which the added thickness mostly repeats.", "note": "This is one small glass. Its step scatters from glass to glass by 0.6 to 1.2 V, depending on the layer, so only the mean of many is a prediction. A state's shares are of its weight inside VASP's PAW spheres, and another division would give other shares.", "zero_of_the_shifts": "The blank only adds HfO₂ to HfO₂, which should shift nothing, yet its vacuum step lies 0.26 ± 0.05 V from that of the stack with no layer, for an unknown cause. So the zero of these shifts is unsure by about that much, and those from the blank were mostly more negative than the measured ones.", "threshold_shift_of_all_cells_V": {"mean": -0.288, "standard_error": 0.083, "cells": 128, "mean_from_the_stack_with_no_layer": -0.023}, "r2SCAN": {"vacuum_step_hafnia_less_silica_eV": -1.988, "slab_gap_eV": 3.618, "highest_filled_state_shares": {"O": 0.94, "Si": 0.01, "Hf": 0.0, "Yb": 0.05, "Lu": 0.0}, "lowest_empty_state_shares": {"O": 0.15, "Si": 0.0, "Hf": 0.85, "Yb": 0.0, "Lu": 0.0}, "threshold_shift_V": 0.197, "largest_force_left_eV_per_angstrom": 0.412, "dopants": {"Lu": {"effective_coordination_number": 5.7, "oxygen_bond_angstrom": 2.215, "share_of_its_oxygens_on_Si": 0.5, "share_of_its_oxygens_on_Hf": 0.62}, "Yb": {"effective_coordination_number": 4.27, "oxygen_bond_angstrom": 2.147, "share_of_its_oxygens_on_Si": 0.47, "share_of_its_oxygens_on_Hf": 0.67}}, "Si_O_Si_bridges": 41, "oxygens_on_one_Si": 15, "O_O_bonds": 0}, "structure_from_the_learned_potentials": {"cell_angstrom": [10.5, 10.5, 29.0], "elements": "O O Si O Si O Si O O O O Si O Si O O Si O O O O O O Si O O O O Si O O O Si Si Si O O Si O O Si O Si O O Si Si O O Si O Si Si O Si Si O O O O O O O O O O O Si O O Si Si Hf O O Hf O Hf Hf O O O O O O Hf O Hf O O O O O Hf Hf O Hf Hf O O Hf Hf O O Hf Hf Hf O O Hf O Hf O O O O O O Hf Hf O O O Hf O Hf O O O O O O O O O O O O Hf O O O Hf Hf O O O O O Yb O O O Lu Yb Lu O O O Lu Yb Yb O Lu", "tags": "11100011000100101010111111001111011110100100110001010000101110011011010122222211221222221121222212211121121121211122221212121121112111112112112111111111111111111111", "positions_angstrom": [[4.898, 3.593, 9.426], [3.262, 5.169, 10.425], [9.632, 6.725, 9.94], [10.055, 2.446, 8.984], [4.059, 4.326, 6.034], [10.076, 6.903, 7.826], [3.26, 5.73, 11.94], [8.445, 0.791, 12.8], [9.13, 8.247, 5.947], [6.52, 6.773, 7.789], [8.006, 0.011, 5.879], [1.163, 10.322, 11.687], [5.602, 4.932, 5.968], [1.937, 6.441, 5.726], [0.679, 7.405, 9.774], [5.473, 0.71, 6.617], [5.924, 6.832, 11.245], [7.048, 4.171, 8.021], [6.997, 7.193, 12.402], [9.766, 10.467, 7.732], [9.044, 0.688, 10.267], [5.737, 7.891, 10.035], [1.829, 0.176, 10.23], [3.065, 1.107, 9.55], [6.583, 5.438, 10.565], [9.528, 6.515, 11.571], [3.003, 5.303, 5.188], [2.064, 6.485, 7.352], [8.666, 10.266, 11.52], [4.328, 3.444, 15.274], [1.481, 4.384, 8.851], [3.783, 4.782, 13.203], [3.913, 1.186, 6.461], [7.697, 6.878, 13.82], [6.408, 4.046, 9.565], [0.794, 1.255, 12.378], [1.874, 9.28, 12.645], [9.46, 9.825, 6.242], [7.262, 3.064, 10.573], [7.665, 1.368, 8.074], [1.809, 9.397, 5.984], [8.304, 7.598, 9.498], [6.841, 5.403, 6.966], [6.835, 9.361, 7.993], [8.083, 5.245, 13.738], [0.225, 3.791, 9.581], [6.793, 7.977, 8.848], [0.389, 10.054, 5.458], [3.007, 0.001, 5.751], [3.02, 4.082, 14.457], [3.948, 2.685, 5.742], [3.203, 4.069, 9.167], [1.074, 7.456, 8.187], [0.328, 6.162, 5.421], [9.141, 1.09, 8.748], [9.542, 6.713, 6.299], [1.845, 6.246, 12.426], [3.537, 4.511, 7.515], [4.46, 0.549, 10.056], [7.19, 9.78, 11.252], [9.548, 5.028, 9.616], [3.166, 1.264, 7.906], [1.465, 8.93, 7.546], [0.289, 3.605, 11.267], [10.118, 9.492, 11.694], [2.218, 7.992, 5.222], [9.742, 3.272, 13.438], [8.102, 0.524, 14.354], [8.254, 5.712, 6.186], [2.701, 2.636, 9.943], [6.946, 0.243, 7.123], [0.642, 2.804, 12.707], [9.807, 8.81, 23.374], [2.804, 2.312, 21.806], [8.053, 4.716, 23.801], [8.056, 0.902, 22.286], [9.802, 2.315, 21.803], [4.555, 0.902, 22.289], [2.801, 2.606, 19.681], [8.063, 1.228, 20.181], [2.804, 7.56, 21.789], [1.056, 9.954, 23.806], [5.858, 9.066, 18.313], [8.059, 9.959, 23.807], [9.806, 5.033, 21.986], [6.306, 8.811, 23.378], [6.304, 10.287, 21.997], [1.057, 6.148, 22.269], [4.601, 1.065, 20.141], [4.644, 10.353, 16.209], [4.552, 9.958, 23.812], [9.884, 1.127, 18.221], [9.811, 7.561, 21.786], [2.806, 3.566, 23.387], [6.305, 3.569, 23.382], [8.053, 2.273, 23.758], [4.495, 0.144, 18.216], [9.804, 3.567, 23.385], [9.807, 10.287, 21.991], [6.401, 6.265, 17.957], [6.073, 8.77, 16.035], [9.838, 7.664, 19.65], [4.557, 2.271, 23.762], [2.252, 6.762, 17.851], [6.394, 7.503, 19.605], [1.056, 0.901, 22.285], [9.844, 2.424, 19.664], [7.92, 8.841, 16.722], [1.055, 7.512, 23.745], [1.091, 10.356, 18.48], [1.056, 4.71, 23.803], [9.889, 8.84, 15.981], [7.589, 1.988, 14.977], [4.515, 6.815, 20.096], [6.306, 5.034, 21.981], [8.058, 7.518, 23.74], [6.301, 2.313, 21.802], [2.807, 5.031, 21.989], [2.61, 7.554, 19.667], [8.056, 6.151, 22.267], [6.598, 6.967, 15.014], [4.557, 4.715, 23.803], [8.055, 6.234, 20.026], [2.805, 8.809, 23.377], [1.071, 1.248, 20.188], [8.14, 5.205, 18.004], [1.051, 2.268, 23.759], [8.074, 3.574, 19.172], [0.81, 7.614, 15.2], [4.49, 7.493, 16.105], [6.307, 7.564, 21.788], [1.008, 6.363, 20.184], [4.562, 3.537, 19.336], [8.046, 8.752, 19.864], [9.94, 9.059, 18.096], [1.197, 9.838, 16.543], [4.559, 7.517, 23.74], [1.851, 3.182, 13.716], [6.256, 2.48, 19.68], [2.805, 10.285, 21.993], [9.67, 4.182, 16.648], [3.055, 9.207, 18.451], [4.556, 6.15, 22.268], [8.571, 3.758, 15.094], [1.102, 3.61, 19.04], [2.382, 4.97, 15.664], [2.768, 1.32, 18.164], [6.762, 10.127, 14.629], [9.426, 0.046, 15.108], [5.256, 5.52, 16.142], [1.032, 8.911, 19.941], [5.226, 1.487, 12.972], [7.11, 4.432, 16.321], [1.042, 5.096, 17.369], [2.537, 8.192, 16.297], [8.666, 4.497, 11.698], [6.28, 1.288, 18.085], [8.962, 7.81, 14.179], [9.773, 6.379, 17.999], [8.045, 10.282, 18.438], [5.352, 1.565, 14.913], [6.044, 1.124, 11.168], [4.497, 6.796, 11.95], [0.497, 7.667, 12.953]]}, "structure_after_r2SCAN": {"cell_angstrom": [10.5, 10.5, 29.0], "elements": "O O Si O Si O Si O O O O Si O Si O O Si O O O O O O Si O O O O Si O O O Si Si Si O O Si O O Si O Si O O Si Si O O Si O Si Si O Si Si O O O O O O O O O O O Si O O Si Si Hf O O Hf O Hf Hf O O O O O O Hf O Hf O O O O O Hf Hf O Hf Hf O O Hf Hf O O Hf Hf Hf O O Hf O Hf O O O O O O Hf Hf O O O Hf O Hf O O O O O O O O O O O O Hf O O O Hf Hf O O O O O Yb O O O Lu Yb Lu O O O Lu Yb Yb O Lu", "tags": "11100011000100101010111111001111011110100100110001010000101110011011010122222211221222221121222212211121121121211122221212121121112111112112112111111111111111111111", "positions_angstrom": [[4.879, 3.404, 9.355], [3.329, 5.046, 10.429], [9.605, 6.682, 9.855], [10.055, 2.446, 8.984], [4.059, 4.326, 6.034], [10.076, 6.903, 7.826], [3.191, 5.687, 11.902], [8.228, 0.7, 12.618], [9.13, 8.247, 5.947], [6.52, 6.773, 7.789], [8.006, 0.011, 5.879], [1.029, 10.24, 11.673], [5.602, 4.932, 5.968], [1.937, 6.441, 5.726], [0.661, 7.379, 9.773], [5.473, 0.71, 6.617], [5.772, 6.797, 11.099], [7.048, 4.171, 8.021], [6.91, 7.226, 12.153], [9.766, 10.467, 7.732], [9.082, 0.692, 10.258], [5.597, 7.844, 9.899], [1.753, 0.096, 10.246], [2.99, 1.022, 9.54], [6.417, 5.386, 10.47], [9.45, 6.419, 11.479], [3.003, 5.303, 5.188], [2.064, 6.485, 7.352], [8.563, 10.174, 11.372], [4.045, 3.278, 15.159], [1.504, 4.363, 8.847], [3.677, 4.822, 13.254], [3.913, 1.186, 6.461], [7.479, 6.795, 13.581], [6.345, 4.002, 9.505], [0.577, 1.163, 12.332], [1.691, 9.228, 12.73], [9.46, 9.825, 6.242], [7.265, 3.061, 10.484], [7.665, 1.368, 8.074], [1.809, 9.397, 5.984], [8.284, 7.581, 9.473], [6.841, 5.403, 6.966], [6.835, 9.361, 7.993], [7.835, 5.162, 13.486], [0.216, 3.792, 9.533], [6.793, 7.977, 8.848], [0.389, 10.054, 5.458], [3.007, 0.001, 5.751], [2.803, 3.972, 14.349], [3.948, 2.685, 5.742], [3.191, 3.976, 9.147], [1.074, 7.456, 8.187], [0.328, 6.162, 5.421], [9.141, 1.09, 8.748], [9.542, 6.713, 6.299], [1.753, 6.196, 12.311], [3.537, 4.511, 7.515], [4.365, 0.398, 10.018], [7.121, 9.718, 10.934], [9.535, 5.005, 9.511], [3.166, 1.264, 7.906], [1.465, 8.93, 7.546], [0.202, 3.582, 11.207], [9.998, 9.377, 11.608], [2.218, 7.992, 5.222], [9.564, 3.22, 13.328], [7.824, 0.456, 14.153], [8.254, 5.712, 6.186], [2.643, 2.557, 9.941], [6.946, 0.243, 7.123], [0.458, 2.722, 12.604], [9.39, 9.055, 22.745], [2.387, 2.558, 21.176], [7.636, 4.962, 23.172], [7.639, 1.148, 21.657], [9.385, 2.56, 21.174], [4.138, 1.148, 21.66], [2.401, 2.846, 19.051], [7.628, 1.444, 19.554], [2.387, 7.806, 21.16], [0.638, 10.2, 23.177], [5.417, 9.269, 17.798], [7.642, 10.204, 23.178], [9.389, 5.278, 21.357], [5.889, 9.057, 22.749], [5.887, 10.532, 21.368], [0.64, 6.393, 21.64], [4.207, 1.293, 19.535], [4.142, 10.282, 15.678], [4.135, 10.203, 23.183], [9.495, 1.429, 17.61], [9.394, 7.806, 21.157], [2.389, 3.811, 22.758], [5.888, 3.814, 22.753], [7.636, 2.518, 23.129], [4.066, 0.349, 17.64], [9.387, 3.812, 22.756], [9.39, 10.532, 21.361], [5.991, 6.451, 17.434], [5.708, 8.722, 15.658], [9.415, 7.966, 19.098], [4.14, 2.516, 23.133], [1.948, 7.088, 17.275], [5.985, 7.735, 19.026], [0.638, 1.147, 21.656], [9.469, 2.712, 19.024], [7.521, 8.762, 16.397], [0.638, 7.757, 23.116], [0.702, 10.59, 17.935], [0.639, 4.956, 23.173], [9.537, 8.637, 15.752], [7.368, 1.921, 14.793], [4.113, 7.045, 19.52], [5.888, 5.279, 21.352], [7.641, 7.764, 23.111], [5.884, 2.559, 21.173], [2.39, 5.276, 21.359], [2.216, 7.809, 19.072], [7.639, 6.397, 21.638], [6.314, 6.92, 14.69], [4.14, 4.96, 23.174], [7.698, 6.48, 19.427], [2.388, 9.054, 22.748], [0.667, 1.506, 19.585], [7.76, 5.471, 17.505], [0.634, 2.513, 23.13], [7.66, 3.831, 18.666], [0.562, 7.448, 14.975], [4.129, 7.492, 15.609], [5.89, 7.809, 21.159], [0.573, 6.604, 19.537], [4.178, 3.744, 18.719], [7.603, 8.997, 19.316], [9.493, 9.438, 17.695], [0.79, 9.853, 16.096], [4.142, 7.763, 23.111], [1.711, 3.101, 13.538], [5.866, 2.679, 19.045], [2.388, 10.531, 21.364], [9.308, 4.398, 16.364], [2.674, 9.494, 18.015], [4.139, 6.395, 21.638], [8.265, 3.717, 14.871], [0.718, 3.875, 18.49], [2.16, 4.885, 15.514], [2.365, 1.546, 17.56], [6.437, 10.109, 14.338], [9.071, -0.127, 14.924], [4.848, 5.528, 15.699], [0.636, 9.15, 19.396], [5.238, 1.728, 12.671], [6.749, 4.48, 15.956], [0.669, 5.511, 16.882], [2.306, 8.495, 15.639], [8.595, 4.424, 11.56], [5.848, 1.484, 17.429], [8.758, 7.671, 13.99], [9.323, 6.839, 17.297], [7.642, 10.507, 17.856], [5.115, 1.511, 14.61], [6.0, 1.135, 10.925], [4.395, 6.782, 11.905], [0.314, 7.54, 12.797]]}, "run_times": ["melt and quench of 2 cells with the learned potential PET-MAD, 64 runs (164 atoms): 2,031 to 5,452 s each on 4 vCPUs (AMD EPYC, Intel Xeon).", "r²SCAN relaxation in VASP, 128 runs (164 atoms): 2,058 to 8,592 s each on 16 vCPUs (AMD EPYC, Intel Xeon).", "HSE06 single point in VASP, 4 runs (164 atoms): 1,301 to 2,022 s each on 16 vCPUs (AMD EPYC, Intel Xeon)."]}